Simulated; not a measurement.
{"material": "amorphous Si₀.₆Y₀.₄O₁.₅₄N₀.₁₇ on 4H-SiC", "family": "amorphous insulators on GaN and silicon carbide", "design": {"channel": "4H-SiC", "host": "Si", "guest": "Y", "share": 0.4, "nitrogen": 0.1}, "what": "one periodic stack of amorphous Si₀.₆Y₀.₄O₁.₅₄N₀.₁₇ and 4H-SiC(0001), with two interfaces", "formula": "Y16C120H24N8O72Si144", "method": "Quenched from the melt with the learned potential PET-MAD, and partly relaxed in r²SCAN with the channel's inner planes held. The barriers use this stack's line-up, HSE06 edges for the channel, and dielectric-dependent PBE0 edges for the vibrating glass. The channel is two mirrored halves, whose backs are capped with hydrogen and face each other across a gap.", "check_against_measurements": {"summary": "Barriers for holes were compared with 18 photoemission values from three groups, mostly of simple oxides on GaN. A change of insulator within one group's values was 0.63 eV off, against 1.03 eV for predicting no change, but among the metal oxides alone it was hardly better than predicting no change. Barriers for electrons failed the same check (1.6 eV off, no better than no change), and oxynitrides, the interface's own dipole and the other properties are unchecked.", "properties": {"barrier for holes": {"bar": "missed, with an error in a change of 0.63 eV, where 0.5 was allowed and predicting no change gives 1.03", "least_change_taken_as_resolved": "0.65 eV"}}, "failed": {"barrier for electrons": "an error in a change of 1.63 eV, against a bar of 0.50 and 1.60 for predicting no change"}}, "known_limit": "Against 12 measured cases on GaN and SiC, ten of this method's conduction edges were within about 0.8 eV, as often high as low. MgO's was about 3 eV too low, and that of an oxide of Al and Ti 1.5 eV too high. So a change in the barrier for electrons between insulators was no better than predicting none.", "caveats": ["By our own rule, a cell is partly crystallised if its cations' strongest Bragg peak is over half a perfect crystal's. Glassy ones have 0.15 to 0.4 of it, and some lie between.", "The hybrid's gaps of these glasses can miss those of real films by about 2 eV either way. Silica's is 9.9 eV against a measured 8.9 (Afanas'ev and Stesmans, 2000), and MgO's barriers on GaN are 2.3 eV for holes and 0.1 for electrons, against a measured 1.2 and 2.8 (Supardan and colleagues, 2019)."], "against_photoemission": "This very pair wasn't compared. In the check's SiO₂ on 4H-SiC, the insulator's conduction edge over the channel's valence edge is 0.13 eV above one group's measured value, and the barrier for holes is 0.88 eV above one group's measured value. Nitrogen moves the valence edge, and this design may miss by another amount.", "quench_ps": 13.8, "partly_crystallised": false, "strongest_bragg_peak_of_the_cations": 0.163, "barriers_ev": {"electrons": 1.397, "holes": 2.307}, "r2scan_gap_at_one_k_point_ev": 1.395, "largest_force_left_ev_angstrom": 0.116, "structure_from_learned_potential": {"lattice_angstrom": [[9.228, 5.328, 0.0], [-9.228, 5.328, 0.0], [0.0, 0.0, 45.542]], "sites_fractional": [["Si", 0.0065, 0.505, 0.5995], ["Si", 0.1731, 0.8423, 0.6032], ["Si", 0.001, 0.0031, 0.6001], ["Si", 0.1666, 0.3326, 0.5983], ["Si", 0.3302, 0.6633, 0.6001], ["Si", 0.3347, 0.1694, 0.6015], ["Si", 0.5005, 0.5025, 0.5999], ["Si", 0.6704, 0.8369, 0.6015], ["Si", 0.5004, 0.999, 0.6033], ["Si", 0.6769, 0.3367, 0.6001], ["Si", 0.835, 0.6637, 0.6013], ["Si", 0.8295, 0.1666, 0.6056], ["C", 0.17, 0.6736, 0.5873], ["C", 0.3371, 0.0049, 0.5884], ["C", 0.1689, 0.1664, 0.5862], ["C", 0.3328, 0.4998, 0.5863], ["C", 0.4993, 0.8312, 0.5883], ["C", 0.5041, 0.3348, 0.5888], ["C", 0.6702, 0.6685, 0.588], ["C", 0.8357, 0.0056, 0.5884], ["C", 0.6674, 0.165, 0.5887], ["C", 0.8395, 0.5034, 0.5861], ["C", 0.0012, 0.8346, 0.5892], ["C", 0.9971, 0.3319, 0.5885], ["Si", 0.1674, 0.6687, 0.546], ["Si", 0.3341, 0.0008, 0.5467], ["Si", 0.1671, 0.1661, 0.5454], ["Si", 0.3334, 0.5003, 0.5454], ["Si", 0.4997, 0.833, 0.5467], ["Si", 0.5005, 0.3329, 0.5465], ["Si", 0.6674, 0.6672, 0.5464], ["Si", 0.8336, 0.0018, 0.5467], ["Si", 0.6671, 0.1657, 0.5469], ["Si", 0.8344, 0.5008, 0.5455], ["Si", 0.0002, 0.8333, 0.5467], ["Si", 0.998, 0.3319, 0.5465], ["C", 0.1667, 0.5, 0.5327], ["C", 0.3333, 0.8333, 0.5327], ["C", 0.1667, 1.0, 0.5327], ["C", 0.3333, 0.3333, 0.5327], ["C", 0.5, 0.6667, 0.5327], ["C", 0.5, 0.1667, 0.5327], ["C", 0.6667, 0.5, 0.5327], ["C", 0.8333, 0.8333, 0.5327], ["C", 0.6667, 1.0, 0.5327], ["C", 0.8333, 0.3333, 0.5327], ["C", 0.0, 0.6667, 0.5327], ["C", 0.0, 0.1667, 0.5327], ["Si", 0.1667, 0.5, 0.4912], ["Si", 0.3333, 0.8333, 0.4912], ["Si", 0.1667, 1.0, 0.4912], ["Si", 0.3333, 0.3333, 0.4912], ["Si", 0.5, 0.6667, 0.4912], ["Si", 0.5, 0.1667, 0.4912], ["Si", 0.6667, 0.5, 0.4912], ["Si", 0.8333, 0.8333, 0.4912], ["Si", 0.6667, 1.0, 0.4912], ["Si", 0.8333, 0.3333, 0.4912], ["Si", 0.0, 0.6667, 0.4912], ["Si", 0.0, 0.1667, 0.4912], ["C", 0.1667, 0.6667, 0.4773], ["C", 0.3333, 0.0, 0.4773], ["C", 0.1667, 0.1667, 0.4773], ["C", 0.3333, 0.5, 0.4773], ["C", 0.5, 0.8333, 0.4773], ["C", 0.5, 0.3333, 0.4773], ["C", 0.6667, 0.6667, 0.4773], ["C", 0.8333, 0.0, 0.4773], ["C", 0.6667, 0.1667, 0.4773], ["C", 0.8333, 0.5, 0.4773], ["C", 0.0, 0.8333, 0.4773], ["C", 0.0, 0.3333, 0.4773], ["Si", 0.1667, 0.6667, 0.4359], ["Si", 0.3333, 0.0, 0.4359], ["Si", 0.1667, 0.1667, 0.4359], ["Si", 0.3333, 0.5, 0.4359], ["Si", 0.5, 0.8333, 0.4359], ["Si", 0.5, 0.3333, 0.4359], ["Si", 0.6667, 0.6667, 0.4359], ["Si", 0.8333, 0.0, 0.4359], ["Si", 0.6667, 0.1667, 0.4359], ["Si", 0.8333, 0.5, 0.4359], ["Si", 0.0, 0.8333, 0.4359], ["Si", 0.0, 0.3333, 0.4359], ["C", 1.0, 0.5, 0.4222], ["C", 0.1667, 0.8333, 0.4222], ["C", 0.0, 0.0, 0.4222], ["C", 0.1667, 0.3333, 0.4222], ["C", 0.3333, 0.6667, 0.4222], ["C", 0.3333, 0.1667, 0.4222], ["C", 0.5, 0.5, 0.4222], ["C", 0.6667, 0.8333, 0.4222], ["C", 0.5, 1.0, 0.4222], ["C", 0.6667, 0.3333, 0.4222], ["C", 0.8333, 0.6667, 0.4222], ["C", 0.8333, 0.1667, 0.4222], ["Si", 1.0, 0.5, 0.3806], ["Si", 0.1667, 0.8333, 0.3806], ["Si", 0.0, 0.0, 0.3806], ["Si", 0.1667, 0.3333, 0.3806], ["Si", 0.3333, 0.6667, 0.3806], ["Si", 0.3333, 0.1667, 0.3806], ["Si", 0.5, 0.5, 0.3806], ["Si", 0.6667, 0.8333, 0.3806], ["Si", 0.5, 1.0, 0.3806], ["Si", 0.6667, 0.3333, 0.3806], ["Si", 0.8333, 0.6667, 0.3806], ["Si", 0.8333, 0.1667, 0.3806], ["C", 0.1667, 0.6667, 0.3667], ["C", 0.3333, 0.0, 0.3667], ["C", 0.1667, 0.1667, 0.3667], ["C", 0.3333, 0.5, 0.3667], ["C", 0.5, 0.8333, 0.3667], ["C", 0.5, 0.3333, 0.3667], ["C", 0.6667, 0.6667, 0.3667], ["C", 0.8333, 0.0, 0.3667], ["C", 0.6667, 0.1667, 0.3667], ["C", 0.8333, 0.5, 0.3667], ["C", 0.0, 0.8333, 0.3667], ["C", 0.0, 0.3333, 0.3667], ["H", 0.1667, 0.6667, 0.3432], ["H", 0.3333, 0.0, 0.3432], ["H", 0.1667, 0.1667, 0.3432], ["H", 0.3333, 0.5, 0.3432], ["H", 0.5, 0.8333, 0.3432], ["H", 0.5, 0.3333, 0.3432], ["H", 0.6667, 0.6667, 0.3432], ["H", 0.8333, 0.0, 0.3432], ["H", 0.6667, 0.1667, 0.3432], ["H", 0.8333, 0.5, 0.3432], ["H", 0.0, 0.8333, 0.3432], ["H", 0.0, 0.3333, 0.3432], ["Si", 0.997, 0.5043, 0.9996], ["Si", 0.1671, 0.8354, 0.9964], ["Si", 0.0039, 0.0043, 0.9984], ["Si", 0.1659, 0.3361, 0.0029], ["Si", 0.3282, 0.6667, 0.9994], ["Si", 0.3332, 0.1716, 0.9997], ["Si", 0.4987, 0.5043, 0.0013], ["Si", 0.6591, 0.8357, 0.0012], ["Si", 0.4992, 0.0044, 0.9985], ["Si", 0.6699, 0.3417, 0.9984], ["Si", 0.8339, 0.6758, 0.9998], ["Si", 0.8332, 0.1698, 0.996], ["C", 0.1642, 0.6701, 0.0128], ["C", 0.3308, 0.0031, 0.0119], ["C", 0.1674, 0.1696, 0.0143], ["C", 0.3329, 0.503, 0.0149], ["C", 0.4937, 0.8356, 0.0141], ["C", 0.5009, 0.3371, 0.0131], ["C", 0.6642, 0.6698, 0.0138], ["C", 0.8331, 0.0028, 0.0122], ["C", 0.6683, 0.1721, 0.0122], ["C", 0.8326, 0.5061, 0.0136], ["C", 0.0039, 0.8384, 0.0128], ["C", 0.998, 0.3359, 0.0129], ["Si", 0.1661, 0.6679, 0.0547], ["Si", 0.3323, 0.0001, 0.0544], ["Si", 0.1666, 0.1664, 0.0556], ["Si", 0.3336, 0.5009, 0.0559], ["Si", 0.4987, 0.834, 0.0552], ["Si", 0.5004, 0.3337, 0.0551], ["Si", 0.6662, 0.667, 0.0554], ["Si", 0.8335, 0.001, 0.0544], ["Si", 0.6675, 0.1677, 0.0542], ["Si", 0.8332, 0.5009, 0.055], ["Si", 0.0014, 0.8342, 0.0546], ["Si", 0.9987, 0.3333, 0.0549], ["C", 0.1667, 0.5, 0.069], ["C", 0.3333, 0.8333, 0.069], ["C", 0.1667, 1.0, 0.069], ["C", 0.3333, 0.3333, 0.069], ["C", 0.5, 0.6667, 0.069], ["C", 0.5, 0.1667, 0.069], ["C", 0.6667, 0.5, 0.069], ["C", 0.8333, 0.8333, 0.069], ["C", 0.6667, 1.0, 0.069], ["C", 0.8333, 0.3333, 0.069], ["C", 0.0, 0.6667, 0.069], ["C", 0.0, 0.1667, 0.069], ["Si", 0.1667, 0.5, 0.1106], ["Si", 0.3333, 0.8333, 0.1106], ["Si", 0.1667, 1.0, 0.1106], ["Si", 0.3333, 0.3333, 0.1106], ["Si", 0.5, 0.6667, 0.1106], ["Si", 0.5, 0.1667, 0.1106], ["Si", 0.6667, 0.5, 0.1106], ["Si", 0.8333, 0.8333, 0.1106], ["Si", 0.6667, 1.0, 0.1106], ["Si", 0.8333, 0.3333, 0.1106], ["Si", 0.0, 0.6667, 0.1106], ["Si", 0.0, 0.1667, 0.1106], ["C", 0.1667, 0.6667, 0.1244], ["C", 0.3333, 0.0, 0.1244], ["C", 0.1667, 0.1667, 0.1244], ["C", 0.3333, 0.5, 0.1244], ["C", 0.5, 0.8333, 0.1244], ["C", 0.5, 0.3333, 0.1244], ["C", 0.6667, 0.6667, 0.1244], ["C", 0.8333, 0.0, 0.1244], ["C", 0.6667, 0.1667, 0.1244], ["C", 0.8333, 0.5, 0.1244], ["C", 0.0, 0.8333, 0.1244], ["C", 0.0, 0.3333, 0.1244], ["Si", 0.1667, 0.6667, 0.1659], ["Si", 0.3333, 0.0, 0.1659], ["Si", 0.1667, 0.1667, 0.1659], ["Si", 0.3333, 0.5, 0.1659], ["Si", 0.5, 0.8333, 0.1659], ["Si", 0.5, 0.3333, 0.1659], ["Si", 0.6667, 0.6667, 0.1659], ["Si", 0.8333, 0.0, 0.1659], ["Si", 0.6667, 0.1667, 0.1659], ["Si", 0.8333, 0.5, 0.1659], ["Si", 0.0, 0.8333, 0.1659], ["Si", 0.0, 0.3333, 0.1659], ["C", 1.0, 0.5, 0.1796], ["C", 0.1667, 0.8333, 0.1796], ["C", 0.0, 0.0, 0.1796], ["C", 0.1667, 0.3333, 0.1796], ["C", 0.3333, 0.6667, 0.1796], ["C", 0.3333, 0.1667, 0.1796], ["C", 0.5, 0.5, 0.1796], ["C", 0.6667, 0.8333, 0.1796], ["C", 0.5, 1.0, 0.1796], ["C", 0.6667, 0.3333, 0.1796], ["C", 0.8333, 0.6667, 0.1796], ["C", 0.8333, 0.1667, 0.1796], ["Si", 1.0, 0.5, 0.2211], ["Si", 0.1667, 0.8333, 0.2211], ["Si", 0.0, 0.0, 0.2211], ["Si", 0.1667, 0.3333, 0.2211], ["Si", 0.3333, 0.6667, 0.2211], ["Si", 0.3333, 0.1667, 0.2211], ["Si", 0.5, 0.5, 0.2211], ["Si", 0.6667, 0.8333, 0.2211], ["Si", 0.5, 1.0, 0.2211], ["Si", 0.6667, 0.3333, 0.2211], ["Si", 0.8333, 0.6667, 0.2211], ["Si", 0.8333, 0.1667, 0.2211], ["C", 0.1667, 0.6667, 0.235], ["C", 0.3333, 0.0, 0.235], ["C", 0.1667, 0.1667, 0.235], ["C", 0.3333, 0.5, 0.235], ["C", 0.5, 0.8333, 0.235], ["C", 0.5, 0.3333, 0.235], ["C", 0.6667, 0.6667, 0.235], ["C", 0.8333, 0.0, 0.235], ["C", 0.6667, 0.1667, 0.235], ["C", 0.8333, 0.5, 0.235], ["C", 0.0, 0.8333, 0.235], ["C", 0.0, 0.3333, 0.235], ["H", 0.1667, 0.6667, 0.2585], ["H", 0.3333, 0.0, 0.2585], ["H", 0.1667, 0.1667, 0.2585], ["H", 0.3333, 0.5, 0.2585], ["H", 0.5, 0.8333, 0.2585], ["H", 0.5, 0.3333, 0.2585], ["H", 0.6667, 0.6667, 0.2585], ["H", 0.8333, 0.0, 0.2585], ["H", 0.6667, 0.1667, 0.2585], ["H", 0.8333, 0.5, 0.2585], ["H", 0.0, 0.8333, 0.2585], ["H", 0.0, 0.3333, 0.2585], ["O", 0.1595, 0.9791, 0.7466], ["Si", 0.1854, 0.8608, 0.6757], ["O", 0.8983, 0.5032, 0.6833], ["Si", 0.4757, 0.8964, 0.8896], ["O", 0.4382, 0.0689, 0.7569], ["O", 0.6229, 0.685, 0.677], ["O", 0.0514, 0.5628, 0.7866], ["O", 0.3514, 0.1602, 0.8542], ["O", 0.3987, 0.4145, 0.6893], ["O", 0.3028, 0.353, 0.9175], ["O", 0.3066, 0.639, 0.6367], ["O", 0.1845, 0.9396, 0.9043], ["O", 0.9013, 0.3265, 0.8206], ["O", 0.3347, 0.2007, 0.9627], ["Si", 0.9178, 0.4066, 0.7887], ["O", 0.0181, 0.0135, 0.963], ["O", 0.962, 0.0964, 0.8988], ["Y", 0.4683, 0.227, 0.6916], ["N", 0.5598, 0.9115, 0.7535], ["Si", 0.5135, 0.9972, 0.7789], ["O", 0.7996, 0.0896, 0.8491], ["O", 0.3435, 0.6159, 0.7621], ["O", 0.5247, 0.223, 0.899], ["O", 0.8697, 0.3787, 0.9043], ["O", 0.7947, 0.5497, 0.8272], ["Y", 0.247, 0.9191, 0.8327], ["Si", 0.4736, 0.6467, 0.8503], ["O", 0.843, 0.655, 0.7291], ["N", 0.9094, 0.8355, 0.7797], ["Y", 0.8481, 0.8577, 0.6776], ["O", 0.6816, 0.8521, 0.6364], ["O", 0.0318, 0.117, 0.7663], ["Si", 0.5043, 0.1728, 0.8662], ["O", 0.474, 0.4916, 0.9633], ["O", 0.7527, 0.3838, 0.7832], ["O", 0.4521, 0.9922, 0.8634], ["Y", 0.8283, 0.9609, 0.9382], ["O", 0.5182, 0.7274, 0.8189], ["O", 0.6122, 0.6263, 0.8583], ["Si", 0.1572, 0.5734, 0.6593], ["O", 0.1732, 0.8322, 0.9595], ["O", 0.6405, 0.4544, 0.6733], ["O", 0.9231, 0.2313, 0.6969], ["O", 0.9375, 0.3088, 0.7625], ["O", 0.3094, 0.1755, 0.6387], ["O", 0.2102, 0.7185, 0.6783], ["Y", 0.9529, 0.5461, 0.8663], ["Si", 0.068, 0.9881, 0.7749], ["Si", 0.9189, 0.0525, 0.8643], ["O", 0.4967, 0.0111, 0.9633], ["O", 0.026, 0.5164, 0.6354], ["Si", 0.5322, 0.5203, 0.669], ["O", 0.6587, 0.0932, 0.7991], ["O", 0.1629, 0.3402, 0.7313], ["O", 0.3496, 0.8301, 0.9144], ["O", 0.6756, 0.2266, 0.6899], ["O", 0.9874, 0.5018, 0.9635], ["O", 0.3179, 0.6474, 0.9642], ["Si", 0.1609, 0.1765, 0.6492], ["O", 0.6385, 0.8273, 0.9657], ["Y", 0.4932, 0.8143, 0.6657], ["N", 0.4767, 0.7346, 0.7126], ["Y", 0.204, 0.1396, 0.8957], ["Si", 0.7453, 0.1784, 0.8288], ["O", 0.2664, 0.7967, 0.7408], ["Y", 0.452, 0.5079, 0.7366], ["O", 0.6281, 0.9913, 0.9048], ["O", 0.0184, 0.027, 0.6367], ["O", 0.5193, 0.3927, 0.8082], ["O", 0.4842, 0.5003, 0.635], ["O", 0.5485, 0.3625, 0.7295], ["O", 0.8343, 0.6418, 0.6375], ["Si", 0.396, 0.7586, 0.7426], ["Si", 0.75, 0.726, 0.8819], ["N", 0.8402, 0.1743, 0.9578], ["Y", 0.7761, 0.437, 0.7273], ["Si", 0.3277, 0.3424, 0.9521], ["Si", 0.8069, 0.7593, 0.7488], ["O", 0.8196, 0.1651, 0.6426], ["O", 0.1816, 0.0452, 0.8026], ["Si", 0.0965, 0.3061, 0.6982], ["O", 0.3778, 0.8862, 0.8001], ["N", 0.6429, 0.2553, 0.8405], ["Si", 0.7953, 0.4939, 0.6577], ["O", 0.8323, 0.6892, 0.9646], ["O", 0.6441, 0.6493, 0.7639], ["Y", 0.4864, 0.6866, 0.9337], ["O", 0.3236, 0.4969, 0.8438], ["O", 0.6769, 0.3583, 0.9621], ["N", 0.6968, 0.7574, 0.9125], ["O", 0.1643, 0.3153, 0.6339], ["Y", 0.0169, 0.3594, 0.9349], ["O", 0.4537, 0.7432, 0.8759], ["O", 0.0834, 0.1401, 0.8509], ["Y", 0.6428, 0.1709, 0.9343], ["Si", 0.2938, 0.9609, 0.7357], ["Y", 0.8424, 0.5524, 0.9335], ["Si", 0.7723, 0.1605, 0.6782], ["Y", 0.2817, 0.2826, 0.8223], ["O", 0.0308, 0.8399, 0.6821], ["Si", 0.6678, 0.3949, 0.8152], ["O", 0.1321, 0.185, 0.6835], ["O", 0.1911, 0.3714, 0.7896], ["O", 0.0697, 0.6588, 0.9114], ["Y", 0.7202, 0.7066, 0.8104], ["O", 0.1906, 0.8655, 0.6383], ["O", 0.4981, 0.989, 0.6383], ["Si", 0.1915, 0.8154, 0.9242], ["O", 0.1517, 0.6961, 0.8418], ["O", 0.7215, 0.3568, 0.6345], ["N", 0.3167, 0.9897, 0.698], ["O", 0.8345, 0.6362, 0.8853], ["Si", 0.0783, 0.2834, 0.7637], ["O", 0.8467, 0.8738, 0.8587], ["O", 0.687, 0.9885, 0.6903], ["N", 0.7961, 0.8785, 0.7251], ["Si", 0.6445, 0.8855, 0.7241], ["O", 0.1823, 0.3378, 0.9659], ["O", 0.1604, 0.456, 0.6804], ["Y", 0.2604, 0.6201, 0.8064]]}, "structure_after_r2scan": {"lattice_angstrom": [[9.228, 5.328, 0.0], [-9.228, 5.328, 0.0], [0.0, 0.0, 45.542]], "sites_fractional": [["Si", 0.005, 0.5015, 0.5999], ["Si", 0.1712, 0.8387, 0.6037], ["Si", 0.9993, 0.9996, 0.6003], ["Si", 0.1654, 0.33, 0.5988], ["Si", 0.3283, 0.6596, 0.6006], ["Si", 0.3337, 0.1666, 0.6016], ["Si", 0.4997, 0.4991, 0.6003], ["Si", 0.6702, 0.8341, 0.602], ["Si", 0.4992, 0.9969, 0.6042], ["Si", 0.6745, 0.3336, 0.6005], ["Si", 0.8336, 0.6606, 0.6019], ["Si", 0.8284, 0.1637, 0.6057], ["C", 0.1686, 0.6706, 0.5878], ["C", 0.3355, 0.0017, 0.5889], ["C", 0.1676, 0.1641, 0.5865], ["C", 0.3323, 0.4971, 0.5868], ["C", 0.4983, 0.8289, 0.5891], ["C", 0.5029, 0.3321, 0.5888], ["C", 0.6689, 0.6656, 0.5883], ["C", 0.8346, 0.0029, 0.5885], ["C", 0.6661, 0.1627, 0.589], ["C", 0.838, 0.5003, 0.5867], ["C", 0.9998, 0.8315, 0.5895], ["C", 0.9966, 0.3297, 0.5887], ["Si", 0.1672, 0.6683, 0.5463], ["Si", 0.334, 0.0004, 0.547], ["Si", 0.1669, 0.1658, 0.5457], ["Si", 0.3333, 0.4999, 0.5457], ["Si", 0.4994, 0.8325, 0.547], ["Si", 0.5003, 0.3324, 0.5466], ["Si", 0.6673, 0.6667, 0.5466], ["Si", 0.8334, 0.0013, 0.5468], ["Si", 0.6667, 0.1653, 0.5471], ["Si", 0.8343, 0.5003, 0.5458], ["Si", 0.9999, 0.8326, 0.5469], ["Si", 0.9979, 0.3315, 0.5466], ["C", 0.1667, 0.5, 0.5327], ["C", 0.3333, 0.8333, 0.5327], ["C", 0.1667, 1.0, 0.5327], ["C", 0.3333, 0.3333, 0.5327], ["C", 0.5, 0.6667, 0.5327], ["C", 0.5, 0.1667, 0.5327], ["C", 0.6667, 0.5, 0.5327], ["C", 0.8333, 0.8333, 0.5327], ["C", 0.6667, 1.0, 0.5327], ["C", 0.8333, 0.3333, 0.5327], ["C", 0.0, 0.6667, 0.5327], ["C", 0.0, 0.1667, 0.5327], ["Si", 0.1667, 0.5, 0.4912], ["Si", 0.3333, 0.8333, 0.4912], ["Si", 0.1667, 1.0, 0.4912], ["Si", 0.3333, 0.3333, 0.4912], ["Si", 0.5, 0.6667, 0.4912], ["Si", 0.5, 0.1667, 0.4912], ["Si", 0.6667, 0.5, 0.4912], ["Si", 0.8333, 0.8333, 0.4912], ["Si", 0.6667, 1.0, 0.4912], ["Si", 0.8333, 0.3333, 0.4912], ["Si", 0.0, 0.6667, 0.4912], ["Si", 0.0, 0.1667, 0.4912], ["C", 0.1667, 0.6667, 0.4773], ["C", 0.3333, 0.0, 0.4773], ["C", 0.1667, 0.1667, 0.4773], ["C", 0.3333, 0.5, 0.4773], ["C", 0.5, 0.8333, 0.4773], ["C", 0.5, 0.3333, 0.4773], ["C", 0.6667, 0.6667, 0.4773], ["C", 0.8333, 0.0, 0.4773], ["C", 0.6667, 0.1667, 0.4773], ["C", 0.8333, 0.5, 0.4773], ["C", 0.0, 0.8333, 0.4773], ["C", 0.0, 0.3333, 0.4773], ["Si", 0.1667, 0.6667, 0.4359], ["Si", 0.3333, 0.0, 0.4359], ["Si", 0.1667, 0.1667, 0.4359], ["Si", 0.3333, 0.5, 0.4359], ["Si", 0.5, 0.8333, 0.4359], ["Si", 0.5, 0.3333, 0.4359], ["Si", 0.6667, 0.6667, 0.4359], ["Si", 0.8333, 0.0, 0.4359], ["Si", 0.6667, 0.1667, 0.4359], ["Si", 0.8333, 0.5, 0.4359], ["Si", 0.0, 0.8333, 0.4359], ["Si", 0.0, 0.3333, 0.4359], ["C", 1.0, 0.5, 0.4222], ["C", 0.1667, 0.8333, 0.4222], ["C", 0.0, 0.0, 0.4222], ["C", 0.1667, 0.3333, 0.4222], ["C", 0.3333, 0.6667, 0.4222], ["C", 0.3333, 0.1667, 0.4222], ["C", 0.5, 0.5, 0.4222], ["C", 0.6667, 0.8333, 0.4222], ["C", 0.5, 1.0, 0.4222], ["C", 0.6667, 0.3333, 0.4222], ["C", 0.8333, 0.6667, 0.4222], ["C", 0.8333, 0.1667, 0.4222], ["Si", 1.0, 0.5, 0.3806], ["Si", 0.1667, 0.8333, 0.3806], ["Si", 0.0, 0.0, 0.3806], ["Si", 0.1667, 0.3333, 0.3806], ["Si", 0.3333, 0.6667, 0.3806], ["Si", 0.3333, 0.1667, 0.3806], ["Si", 0.5, 0.5, 0.3806], ["Si", 0.6667, 0.8333, 0.3806], ["Si", 0.5, 1.0, 0.3806], ["Si", 0.6667, 0.3333, 0.3806], ["Si", 0.8333, 0.6667, 0.3806], ["Si", 0.8333, 0.1667, 0.3806], ["C", 0.1667, 0.6667, 0.3667], ["C", 0.3333, 0.0, 0.3667], ["C", 0.1667, 0.1667, 0.3667], ["C", 0.3333, 0.5, 0.3667], ["C", 0.5, 0.8333, 0.3667], ["C", 0.5, 0.3333, 0.3667], ["C", 0.6667, 0.6667, 0.3667], ["C", 0.8333, 0.0, 0.3667], ["C", 0.6667, 0.1667, 0.3667], ["C", 0.8333, 0.5, 0.3667], ["C", 0.0, 0.8333, 0.3667], ["C", 0.0, 0.3333, 0.3667], ["H", 0.1667, 0.6667, 0.3432], ["H", 0.3333, 0.0, 0.3432], ["H", 0.1667, 0.1667, 0.3432], ["H", 0.3333, 0.5, 0.3432], ["H", 0.5, 0.8333, 0.3432], ["H", 0.5, 0.3333, 0.3432], ["H", 0.6667, 0.6667, 0.3432], ["H", 0.8333, 0.0, 0.3432], ["H", 0.6667, 0.1667, 0.3432], ["H", 0.8333, 0.5, 0.3432], ["H", 0.0, 0.8333, 0.3432], ["H", 0.0, 0.3333, 0.3432], ["Si", 0.9958, 0.5024, 0.0005], ["Si", 0.1665, 0.832, 0.9972], ["Si", 0.0037, 0.0012, 0.9993], ["Si", 0.1664, 0.334, 0.0031], ["Si", 0.3286, 0.6641, 0.9998], ["Si", 0.3324, 0.1686, 0.0003], ["Si", 0.4976, 0.5006, 0.0015], ["Si", 0.6601, 0.8332, 0.0018], ["Si", 0.4995, 0.002, 0.9989], ["Si", 0.6686, 0.3378, 0.9987], ["Si", 0.834, 0.6723, 0.0009], ["Si", 0.8338, 0.1668, 0.9965], ["C", 0.1645, 0.6677, 0.0132], ["C", 0.3309, 0.0005, 0.0121], ["C", 0.1668, 0.1674, 0.0147], ["C", 0.3328, 0.5008, 0.0151], ["C", 0.4944, 0.8335, 0.0142], ["C", 0.5005, 0.3345, 0.0134], ["C", 0.6635, 0.6668, 0.0141], ["C", 0.8332, 0.0003, 0.0127], ["C", 0.6684, 0.1697, 0.0124], ["C", 0.8311, 0.5026, 0.0142], ["C", 0.0039, 0.8358, 0.0135], ["C", 0.9986, 0.3344, 0.013], ["Si", 0.1663, 0.6674, 0.0548], ["Si", 0.3323, 0.9996, 0.0545], ["Si", 0.1665, 0.1661, 0.0556], ["Si", 0.3335, 0.5005, 0.0559], ["Si", 0.4986, 0.8335, 0.0552], ["Si", 0.5005, 0.3334, 0.0551], ["Si", 0.6658, 0.6662, 0.0555], ["Si", 0.8334, 0.0006, 0.0546], ["Si", 0.6676, 0.1673, 0.0543], ["Si", 0.8328, 0.5001, 0.0552], ["Si", 0.0015, 0.8338, 0.0548], ["Si", 0.999, 0.333, 0.0549], ["C", 0.1667, 0.5, 0.069], ["C", 0.3333, 0.8333, 0.069], ["C", 0.1667, 1.0, 0.069], ["C", 0.3333, 0.3333, 0.069], ["C", 0.5, 0.6667, 0.069], ["C", 0.5, 0.1667, 0.069], ["C", 0.6667, 0.5, 0.069], ["C", 0.8333, 0.8333, 0.069], ["C", 0.6667, 1.0, 0.069], ["C", 0.8333, 0.3333, 0.069], ["C", 0.0, 0.6667, 0.069], ["C", 0.0, 0.1667, 0.069], ["Si", 0.1667, 0.5, 0.1106], ["Si", 0.3333, 0.8333, 0.1106], ["Si", 0.1667, 1.0, 0.1106], ["Si", 0.3333, 0.3333, 0.1106], ["Si", 0.5, 0.6667, 0.1106], ["Si", 0.5, 0.1667, 0.1106], ["Si", 0.6667, 0.5, 0.1106], ["Si", 0.8333, 0.8333, 0.1106], ["Si", 0.6667, 1.0, 0.1106], ["Si", 0.8333, 0.3333, 0.1106], ["Si", 0.0, 0.6667, 0.1106], ["Si", 0.0, 0.1667, 0.1106], ["C", 0.1667, 0.6667, 0.1244], ["C", 0.3333, 0.0, 0.1244], ["C", 0.1667, 0.1667, 0.1244], ["C", 0.3333, 0.5, 0.1244], ["C", 0.5, 0.8333, 0.1244], ["C", 0.5, 0.3333, 0.1244], ["C", 0.6667, 0.6667, 0.1244], ["C", 0.8333, 0.0, 0.1244], ["C", 0.6667, 0.1667, 0.1244], ["C", 0.8333, 0.5, 0.1244], ["C", 0.0, 0.8333, 0.1244], ["C", 0.0, 0.3333, 0.1244], ["Si", 0.1667, 0.6667, 0.1659], ["Si", 0.3333, 0.0, 0.1659], ["Si", 0.1667, 0.1667, 0.1659], ["Si", 0.3333, 0.5, 0.1659], ["Si", 0.5, 0.8333, 0.1659], ["Si", 0.5, 0.3333, 0.1659], ["Si", 0.6667, 0.6667, 0.1659], ["Si", 0.8333, 0.0, 0.1659], ["Si", 0.6667, 0.1667, 0.1659], ["Si", 0.8333, 0.5, 0.1659], ["Si", 0.0, 0.8333, 0.1659], ["Si", 0.0, 0.3333, 0.1659], ["C", 1.0, 0.5, 0.1796], ["C", 0.1667, 0.8333, 0.1796], ["C", 0.0, 0.0, 0.1796], ["C", 0.1667, 0.3333, 0.1796], ["C", 0.3333, 0.6667, 0.1796], ["C", 0.3333, 0.1667, 0.1796], ["C", 0.5, 0.5, 0.1796], ["C", 0.6667, 0.8333, 0.1796], ["C", 0.5, 1.0, 0.1796], ["C", 0.6667, 0.3333, 0.1796], ["C", 0.8333, 0.6667, 0.1796], ["C", 0.8333, 0.1667, 0.1796], ["Si", 1.0, 0.5, 0.2211], ["Si", 0.1667, 0.8333, 0.2211], ["Si", 0.0, 0.0, 0.2211], ["Si", 0.1667, 0.3333, 0.2211], ["Si", 0.3333, 0.6667, 0.2211], ["Si", 0.3333, 0.1667, 0.2211], ["Si", 0.5, 0.5, 0.2211], ["Si", 0.6667, 0.8333, 0.2211], ["Si", 0.5, 1.0, 0.2211], ["Si", 0.6667, 0.3333, 0.2211], ["Si", 0.8333, 0.6667, 0.2211], ["Si", 0.8333, 0.1667, 0.2211], ["C", 0.1667, 0.6667, 0.235], ["C", 0.3333, 0.0, 0.235], ["C", 0.1667, 0.1667, 0.235], ["C", 0.3333, 0.5, 0.235], ["C", 0.5, 0.8333, 0.235], ["C", 0.5, 0.3333, 0.235], ["C", 0.6667, 0.6667, 0.235], ["C", 0.8333, 0.0, 0.235], ["C", 0.6667, 0.1667, 0.235], ["C", 0.8333, 0.5, 0.235], ["C", 0.0, 0.8333, 0.235], ["C", 0.0, 0.3333, 0.235], ["H", 0.1667, 0.6667, 0.2585], ["H", 0.3333, 0.0, 0.2585], ["H", 0.1667, 0.1667, 0.2585], ["H", 0.3333, 0.5, 0.2585], ["H", 0.5, 0.8333, 0.2585], ["H", 0.5, 0.3333, 0.2585], ["H", 0.6667, 0.6667, 0.2585], ["H", 0.8333, 0.0, 0.2585], ["H", 0.6667, 0.1667, 0.2585], ["H", 0.8333, 0.5, 0.2585], ["H", 0.0, 0.8333, 0.2585], ["H", 0.0, 0.3333, 0.2585], ["O", 0.1511, 0.9573, 0.7476], ["Si", 0.1789, 0.8511, 0.6761], ["O", 0.8954, 0.4917, 0.6835], ["Si", 0.4675, 0.8759, 0.8902], ["O", 0.4299, 0.0485, 0.758], ["O", 0.6206, 0.678, 0.6771], ["O", 0.0447, 0.5418, 0.7884], ["O", 0.343, 0.1368, 0.8546], ["O", 0.3979, 0.4057, 0.6896], ["O", 0.2988, 0.336, 0.9172], ["O", 0.3028, 0.6316, 0.6373], ["O", 0.1712, 0.9231, 0.9056], ["O", 0.8936, 0.303, 0.8207], ["O", 0.3335, 0.1961, 0.9637], ["Si", 0.9113, 0.3853, 0.789], ["O", 0.0173, 0.0084, 0.964], ["O", 0.954, 0.0698, 0.8976], ["Y", 0.4639, 0.214, 0.6901], ["N", 0.5528, 0.8909, 0.7535], ["Si", 0.506, 0.9747, 0.7789], ["O", 0.7884, 0.068, 0.8499], ["O", 0.3379, 0.5993, 0.7615], ["O", 0.5228, 0.2036, 0.8987], ["O", 0.8633, 0.3654, 0.905], ["O", 0.7864, 0.5273, 0.8278], ["Y", 0.2407, 0.8946, 0.8325], ["Si", 0.4627, 0.6194, 0.8525], ["O", 0.8368, 0.632, 0.7321], ["N", 0.8992, 0.8169, 0.781], ["Y", 0.8449, 0.8513, 0.6773], ["O", 0.6833, 0.8484, 0.6369], ["O", 0.0294, 0.0999, 0.7675], ["Si", 0.4971, 0.1512, 0.8659], ["O", 0.4713, 0.4853, 0.9635], ["O", 0.7459, 0.3614, 0.7836], ["O", 0.4468, 0.9707, 0.8638], ["Y", 0.832, 0.9529, 0.9385], ["O", 0.508, 0.7012, 0.8212], ["O", 0.602, 0.6007, 0.8607], ["Si", 0.1535, 0.5657, 0.6597], ["O", 0.1722, 0.8251, 0.9604], ["O", 0.6439, 0.4524, 0.6756], ["O", 0.9197, 0.222, 0.6975], ["O", 0.933, 0.2886, 0.7631], ["O", 0.3087, 0.1715, 0.6391], ["O", 0.2036, 0.7091, 0.679], ["Y", 0.9495, 0.5271, 0.8675], ["Si", 0.0599, 0.9664, 0.7757], ["Si", 0.9104, 0.0299, 0.8632], ["O", 0.5, 0.0082, 0.9638], ["O", 0.0223, 0.5101, 0.636], ["Si", 0.5319, 0.5129, 0.6695], ["O", 0.6512, 0.069, 0.7992], ["O", 0.1576, 0.3233, 0.7315], ["O", 0.3419, 0.8187, 0.9149], ["O", 0.6717, 0.2131, 0.6905], ["O", 0.9814, 0.4992, 0.9647], ["O", 0.3204, 0.6443, 0.9646], ["Si", 0.1594, 0.1717, 0.649], ["O", 0.6428, 0.8253, 0.9662], ["Y", 0.492, 0.8062, 0.6652], ["N", 0.4708, 0.7216, 0.7117], ["Y", 0.1959, 0.1237, 0.8953], ["Si", 0.7369, 0.1557, 0.8286], ["O", 0.2601, 0.7805, 0.7406], ["Y", 0.4468, 0.4891, 0.737], ["O", 0.6173, 0.9626, 0.9072], ["O", 0.017, 0.0217, 0.6371], ["O", 0.513, 0.3733, 0.8089], ["O", 0.4844, 0.4917, 0.6355], ["O", 0.538, 0.3386, 0.7296], ["O", 0.8323, 0.6372, 0.6383], ["Si", 0.3881, 0.7406, 0.7416], ["Si", 0.7454, 0.7079, 0.8824], ["N", 0.844, 0.171, 0.9585], ["Y", 0.7688, 0.4168, 0.7267], ["Si", 0.3261, 0.3352, 0.9518], ["Si", 0.7995, 0.7403, 0.7498], ["O", 0.8189, 0.1595, 0.6429], ["O", 0.1733, 0.0207, 0.8034], ["Si", 0.0935, 0.2971, 0.6981], ["O", 0.3728, 0.8623, 0.8004], ["N", 0.6344, 0.2322, 0.8402], ["Si", 0.7939, 0.4888, 0.6581], ["O", 0.8349, 0.6845, 0.9658], ["O", 0.635, 0.6307, 0.7646], ["Y", 0.4909, 0.6879, 0.9345], ["O", 0.3139, 0.4693, 0.8459], ["O", 0.6747, 0.3503, 0.9623], ["N", 0.7031, 0.7358, 0.9147], ["O", 0.1615, 0.3111, 0.6346], ["Y", 0.0187, 0.3657, 0.9365], ["O", 0.4451, 0.7184, 0.8783], ["O", 0.0736, 0.12, 0.8498], ["Y", 0.6468, 0.163, 0.9342], ["Si", 0.2874, 0.9451, 0.736], ["Y", 0.8307, 0.5484, 0.9336], ["Si", 0.7699, 0.1498, 0.6782], ["Y", 0.2739, 0.2583, 0.8221], ["O", 0.0237, 0.8267, 0.6836], ["Si", 0.6613, 0.3734, 0.8153], ["O", 0.1305, 0.1776, 0.6834], ["O", 0.1885, 0.3546, 0.7896], ["O", 0.0649, 0.6416, 0.9134], ["Y", 0.7096, 0.6819, 0.8115], ["O", 0.186, 0.8591, 0.6391], ["O", 0.4968, 0.987, 0.6394], ["Si", 0.1844, 0.8019, 0.9253], ["O", 0.1524, 0.6745, 0.8431], ["O", 0.7121, 0.3504, 0.6354], ["N", 0.3097, 0.9798, 0.6986], ["O", 0.837, 0.6248, 0.8844], ["Si", 0.0746, 0.2654, 0.7638], ["O", 0.8341, 0.8506, 0.8577], ["O", 0.6875, 0.978, 0.6908], ["N", 0.7884, 0.8573, 0.7255], ["Si", 0.6387, 0.8679, 0.7239], ["O", 0.1833, 0.3351, 0.9661], ["O", 0.1574, 0.4506, 0.6818], ["Y", 0.2569, 0.5989, 0.8066]]}, "definitions": "The barrier for holes is the channel's valence edge less the insulator's, and that for electrons is the insulator's conduction edge less the channel's. By our own rule, the glass's valence edge passes over one filled level for every 20 anions, which in oxides usually puts it 0.2 to 0.7 eV under the highest, and with nitrogen can put it further. Its conduction edge passes over up to as many empty levels that are spread over fewer than ten atoms.", "run_times": ["r²SCAN and HSE06 on the channel's crystal (8 atoms): 8 s on 16 vCPUs (Intel Xeon).", "melt, quench and vibrations of the glass with PET-MAD, 6 runs (109 atoms): 1,923 to 4,652 s each on 4 vCPUs (AMD EPYC).", "r²SCAN relaxation of the glass in the DFT code, 6 runs (109 atoms): 134 to 422 s each on 16 vCPUs (AMD EPYC, Intel Xeon).", "levels of the glass in the DFT code, once with HSE06 and twice with dielectric-dependent PBE0, 6 runs (109 atoms): 212 to 875 s each on 16 vCPUs (AMD EPYC, Intel Xeon).", "melt and quench of the insulator on the channel with PET-MAD, 10 runs (288 atoms): 916 to 1,949 s each on 16 vCPUs (AMD EPYC, Intel Xeon).", "r²SCAN relaxation of the stack in the DFT code, 10 runs (384 atoms): 210 to 417 s each on 16 vCPUs (AMD EPYC, Intel Xeon)."]}